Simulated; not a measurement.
{"formula": "CaPdF4", "space_group": "P2_1/c", "property": "effective masses", "method": {"name": "r²SCAN without spin–orbit coupling or phonons, as the bare bands' conductivity masses, averaged over each edge's carriers at 300 K", "program": "The DFT code and BoltzTraP2 26.3.1"}, "notes": ["A carrier's mass is the harmonic mean over directions.", "The distance to the next band is the least at one k-point, among the states within 0.1 eV of the edge.", "The moments are held in their order, which a real crystal may have lost at 300 K. Another order, even of nearly the same energy, can halve or double a heavy mass.", "Values are capped at 50 mₑ. A heavier mass is only rough, and the interpolation's noise can make it far too light.", "Coordinates of k are in the reciprocal axes of the conventional cell.", "The remaining notes are on the crystal's structure and ground state.", "r²SCAN can choose the wrong magnetic order, or give one to a crystal that really has none."], "caution": "Some of these results are doubtful; see the notes after them.", "structure": {"cell": {"a": 5.403, "b": 5.481, "c": 5.494, "beta": 92.23}, "sites": [["Ca", "2a", 0, 0, 0], ["Pd", "2d", 0.5, 0, 0.5], ["F", "4e", 0.1683, 0.1639, 0.3461], ["F", "4e", 0.3308, 0.6839, 0.3079]], "relaxed_in": "r²SCAN", "starting_structure": "a calculated one from the Alexandria database"}, "values": {"electron_mass_mₑ": 10, "electron_masses_by_direction_mₑ": {"along c": 4.2, "along b": 20, "normal to the bc plane": "over 50"}, "electron_density_of_states_mass_mₑ": 12, "effective_density_of_conduction_states_at_300_K_per_cm3": 1.1e+21, "conduction_bottom_at": "zone-boundary point k = (0, 0, 0.5)", "distance_to_the_next_conduction_band_of_its_spin_eV": 0.14, "hole_mass_mₑ": 6.1, "hole_masses_by_direction_mₑ": {"at 11° from the normal to the bc plane": 4.2, "at 11° from c": 7.8, "along b": 8.3}, "hole_density_of_states_mass_mₑ": 6.9, "effective_density_of_valence_states_at_300_K_per_cm3": 4.6e+20, "valence_top_at": "zone-boundary point k = (0, 0.5, 0.5)", "distance_to_the_next_valence_band_of_its_spin_eV": 0.05}, "ground_state": {"method": "r²SCAN", "program": "dft", "energy_above_hull_meV_per_atom": 37, "magnetic_order": "antiferromagnetic"}, "notes_on_the_results": {"notes": ["Electrons, whose edge lies at the zone-boundary point k = (0, 0, 0.5): 4.23 mₑ along c, 19.9 along b and 110 normal to the bc plane, with a harmonic mean of 10.2. Their density-of-states mass, with all bands and valleys, is 12.3 mₑ. At the edge's own wavevector, the next band of its spin lies 0.35 eV higher. Among the states within 0.1 eV of the edge, that vertical distance falls to about 0.14 eV.", "The gap of these bands, 2.07 eV, is well under HSE06's, 3.89, so their edges may be other states than the real ones, or have other shapes.", "The remaining notes are on the crystal's structure and ground state.", "Another structure of this formula, one from the Materials Project in space group I4/mcm, lies 29 meV per atom below the crystal.", "Without a U, the gap in r²SCAN of a compound with moments on an open d shell can be several times too narrow."], "on_the_method": {"known_error": "We have no test on magnets or on bands as narrow as its electrons' and holes', whose masses depend strongly on the functional, and whose real carriers often hop as small polarons."}}, "run_times": {"this_property": ["r²SCAN single point with band energies, 4 runs (12 atoms, 250 k-points, spin-polarised): from 25 s (bands at 162 k-points) to 31 s (bands at 320 k-points) on 16 vCPUs (AMD EPYC), summing to 1.8 min.", "BoltzTraP2, band interpolation and Boltzmann transport (12 atoms, 8 bands, 418 irreducible k-points): 6 s on 4 vCPUs (AMD EPYC).", "Together these used 29 vCPU-minutes."]}}